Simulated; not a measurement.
{"formula": "BaFe2O(BO3)2", "space_group": "R32", "property": "orbital make-up of the electronic states", "method": {"name": "r²SCAN+U (U = 2.5 eV on Fe), with Löwdin's projections of the states", "program": "our DFT code", "known_error": "In our tests on eleven compounds of Cr to Ni, VASP's U, which acts on other orbitals than our DFT code's, gave the d states 1 to 9 points more of the valence edge, in one made the lowest empty state another band's, and moved the d states' centre up by up to 0.4 eV and the anion's p down by up to 0.6 in the five where those were compared, while another choice of orbitals often changes a share by 10 to 60% of itself."}, "notes": ["Our DFT code projects the states on free atoms' orbitals, made orthogonal by Löwdin's method, and our own script averages over energy, so counts and shares are approximate.", "A shell's centre is the mean energy of the middle 80% of its filled states, over all its element's atoms, and its marks are the means around their 10% and 90% points. Its count includes its share of the bonds, so a formally empty shell has one too.", "What a shell has below the lowest energy that is counted, as in the 2s bands of N, O and F, is left out, so its count can be short.", "Energies are from the valence-band top, and states are counted down to −12 eV, or −17 for Ba 5p. A shell may have gaps between its marks, so its centre is a mean and needn't be a level. Weight in a distant band can pull a mark far out, and the centre too.", "The U lowers the filled states of the shell that it acts on and raises the empty ones, so these figures depend on its size.", "The shares of the highest filled and the lowest empty state are means over any states that are degenerate with them. Those within 0.3 eV can differ, since a flatter band nearby can outweigh that state.", "The rest of the states lies in shells that aren't named, such as most elements' outer s, or in no orbital, as between the atoms. Most metals' empty p shells aren't projected on, so their neighbours' counts and shares take in part of that weight.", "The empty d shell of Ba is projected on for the shares, and not for the counts.", "The d shell of Ba is wide enough to take in part of the neighbours' states, so its weight in the filled states can be too high.", "These states are calculated without spin–orbit coupling, which would split Ba 5p.", "The remaining notes are on the crystal's structure and ground state.", "In our tests on oxides, the gap in r²SCAN with a U missed measured ones by 0.5 eV on average, and was about as often too wide as too narrow.", "r²SCAN+U can choose the wrong magnetic order, or give one to a crystal that really has none."], "caution": "The crystal's structure or ground state is in some doubt; see the notes after the results.", "structure": {"cell": {"a": 5.148, "c": 25.485}, "sites": [["Ba", "3a", 0, 0, 0], ["Fe", "6c", 0, 0, 0.4303], ["B", "6c", 0, 0, 0.2658], ["O", "3b", 0, 0, 0.5], ["O", "18f", 0.0405, 0.4388, 0.9348]], "relaxed_in": "r²SCAN+U (U = 2.5 eV on Fe)", "starting_structure": "a calculated one from the Alexandria database"}, "values": {"filled_shells": {"Ba 5p": {"electrons_per_atom": 5.9, "centre_eV": -10.4, "lower_mark_eV": -10.5, "upper_mark_eV": -9.3}, "Fe 3d": {"electrons_per_atom": 5.7, "centre_eV": -4.74, "lower_mark_eV": -6.8, "upper_mark_eV": -0.9}, "B 2p": {"electrons_per_atom": 1.0, "centre_eV": -4.3, "lower_mark_eV": -6.2, "upper_mark_eV": -2.7}, "O 2p": {"electrons_per_atom": 5.1, "centre_eV": -2.6, "lower_mark_eV": -6.2, "upper_mark_eV": -0.5}}, "shares_within_0.3_eV_of_the_valence_band_top_percent": {"O 2p": 84, "Fe 3d": 12, "Ba 5d": 1, "the rest": 2}, "shares_within_0.3_eV_of_the_conduction_band_bottom_percent": {"Fe 3d": 86, "O 2p": 10, "B 2p": 1, "Ba 5d": 1, "the rest": 1}, "shares_of_the_highest_filled_state_percent": {"O 2p": 87, "Fe 3d": 9, "the rest": 3}, "shares_of_the_lowest_empty_state_percent": {"Fe 3d": 87, "O 2p": 8, "B 2p": 2, "Ba 5d": 1, "the rest": 2}}, "ground_state": {"method": "r²SCAN+U", "program": "our DFT code", "energy_above_hull_meV_per_atom": 61, "magnetic_order": "antiferromagnetic"}, "notes_on_the_results": {"notes": ["The highest energy at which Ba 5p holds most of the states is −10.32 eV, and the next band begins 3.00 eV above that.", "The remaining notes are on the crystal's structure and ground state.", "In its magnetic order, a distortion shifts atoms by up to 0.01 Å, which is averaged out in the structure that is given."]}, "run_times": {"this_property": ["Our DFT code, r²SCAN+U single point with density of states, 2 runs (24 atoms, 75 k-points, 847-point k-mesh for the density of states, spin-polarised): 3.2 to 3.8 min each on 16 vCPUs (AMD EPYC).", "Of these, the runs added for the analysis of the shells (methods run: r²SCAN+U) used 61 vCPU-minutes.", "Of these, the runs added for the analysis of the band edges (methods run: r²SCAN+U) used 51 vCPU-minutes.", "A calculation may also rest on runs that weren't added for it."]}}